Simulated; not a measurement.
{"fragment": "Ir(cyclo[CCHCHCHCH])(C2H4)2", "formula": "IrC9H12", "face": "IrSi(011)", "about": "Part of a network of reactions for the thermal atomic layer deposition of IrSi on itself. The slab was cut from the crystal at rev-vdW-DF2's lattice (a = 5.556, b = 3.295, c = 6.265 Å), and is 7.4 Å thick, with its lowest 50% of atoms held and Si outermost. In rev-vdW-DF2 it had the lowest surface energy, by only 1 to 3%, of 38 endings of 9 low-index faces that aren't polar, each in its smallest cell, at chemical potentials midway between those of the film's equilibria with its two neighbouring solids. In rev-vdW-DF2's tests of this slab with Cl, CO and an adatom, a finer k-mesh than the energies' moved an energy of adsorption by up to 0.03 eV (1.6%), and more held layers by 0.07 eV (4.1%), where the percentages are of those energies' mean size.", "method": "Plane-wave PAW DFT. rev-vdW-DF2 made the structures and vibrations, from starts that learned potentials proposed, and r²SCAN+rVV10, optB88-vdW and RPBE are single points on those structures. optB88-vdW is close kin to rev-vdW-DF2, so their agreement shows little, and RPBE has no dispersion, so it binds large fragments too weakly. A star marks what is adsorbed. Each fragment is alone in its cell on a clean face, where a film that grows is crowded and rough. Energies are electronic, with no zero-point energy unless they say so. The slab is Ir48Si48, with its lowest 48 atoms held, in a cell of 1.57 nm² by 25 Å, with a dipole correction. Its k-mesh is 2×2 shifted for structures and 2×2 shifted for energies, which are extrapolated from a Gaussian smearing of 0.2 eV. Each energy had a search for lower electronic states. rev-vdW-DF2's also tested for a magnet, and the other methods have spin only where it found one. Free molecules and solids were relaxed in rev-vdW-DF2 too, in cells and meshes of their own, and each method has one cutoff for them and the slab. Atoms count as bonded within 1.22 times the sum of their covalent radii plus 0.1 Å, and hollows of different stacking aren't told apart. Wavenumbers are with the slab held still, so by the reduced mass the stretch of a bond to one of its atoms is too low, by up to about half where that atom is much the lighter.", "search": "The learned potential PET-MAD relaxed 112 starts, which were made by docking it at random sites. It then tried 96 changes to the lowest. Another learned potential relaxed 144 more starts. DFT relaxed 5 of the proposed structures. Its state came from none of those searches' starts, but from a second search or a saddle's descent.", "known_errors": ["Against 9 binding energies of H, O and small molecules on Ru, Rh and Ir, derived from measurements, the mean absolute error was 0.33 eV (29% of the mean size) in rev-vdW-DF2, 0.49 (43%) in r²SCAN+rVV10, 0.33 (29%) in optB88-vdW and 0.29 (25%) in RPBE. In rev-vdW-DF2, all of them were too strong. RPBE's error is mostly that of NH₃ and two alkanes, which it binds too weakly or not at all. In rev-vdW-DF2, 7 differences between them of over 0.2 eV (0.61 on average) were 25% off, and 100% had the right sign. So rev-vdW-DF2 missed our pass mark (0.2 eV and 25%, with differences under 50% off and 85% right in sign). Trends between faces are barely tested. No measured case had a halogen, a precursor or a large ligand, or was on Mo or a compound.", "In all 26 whole reactions that were checked against tabulated enthalpies (of metal halides, carbonyls and RuO₄), all four methods put the way from the gaseous precursor to the film too far uphill, by a mean 1.6 to 1.9 eV a molecule (47% to 57% of the mean size). Their spread doesn't show this error, and how it's shared among the steps is unknown.", "A random 75 early fragments were searched again, about three times as hard and from another seed. In rev-vdW-DF2 that found a state over 0.1 eV lower (3% of a mean formation energy) in 6 of them, by at most 0.8 eV. The larger ones among them had had about 50 to 65 starts on PET-MAD, where later ones have 112."], "first_starts_that_became_something_else_on_PET-MAD": {"Ir(cyclo[C(CH2CH2)CHCHCHCH])(C2H4)*": 4, "Ir(cyclo[CCHCCHCH])(C2H4)2* + H*": 1, "Ir(cyclo[CCCHCHCH])(C2H4)2* + H*": 1, "Ir(CH2CH)(C2H4)(Cp)*": 1, "others": 1}, "formation_energy_eV": {"reaction": "Ir(solid) + 9 CH4(g) → Ir(cyclo[CCHCHCHCH])(C2H4)2* + 12 H2(g)", "rev-vdW-DF2": 8.56, "r²SCAN+rVV10": 9.29, "optB88-vdW": 8.55, "RPBE": 11.34, "range": "2.79 eV, 30% of their mean size (0.74 eV without RPBE)", "signs": "agree"}, "in_rev-vdW-DF2": {"bonded": "Ir to 2 Ir and 1 Si; C to 1 Si (×3); C to 1 Ir", "bonds_to_the_slab_Å": {"Ir1–Si(s)": [2.42], "Ir1–Ir(s)": [2.72, 2.87], "C8–Si(s)": [1.91], "C14–Ir(s)": [2.17], "C15–Si(s)": [1.96], "C21–Si(s)": [1.95]}, "own_bonds_Å": {"Ir1–C2": 2.13, "Ir1–C5": 2.15, "C2–C5": 1.43, "Ir1–C11": 2.12, "C8–C11": 1.54, "Ir1–C14": 2.15, "C14–C15": 1.53, "C15–C17": 1.49, "C17–C19": 1.35, "C14–C21": 1.54, "C19–C21": 1.48}, "bader_charge_e": -1.84, "bader_charges_e": {"Ir1": 0.18, "C2": -0.1, "C5": -0.1, "C8": -0.63, "C11": -0.06, "C14": -0.22, "C15": -0.55, "C17": -0.04, "C19": -0.04, "C21": -0.54}, "work_function_eV": {"clean": 4.95, "with_it": 4.51}, "d_band_centre_of_the_bonded_atoms_when_clean_eV": -2.11, "largest_move_of_a_slab_atom_Å": 0.36, "poses_and_their_eV_above_it_on_the_structures_mesh": [["Ir to 2 Ir and 1 Si; C to 1 Si (×3); C to 1 Ir", 0.0], ["Ir to 2 Ir and 2 Si; C to 1 Si (×2); C to 1 Ir", 0.1], ["Ir to 2 Ir and 2 Si; C to 1 Si (×2); C to 1 Ir", 0.15], ["Ir to 4 Ir and 2 Si; C to 1 Ir and 1 Si; C to 1 Ir; C to 1 Si (×2)", 0.48]], "structure_Å": "Ir1 0.00 0.00 1.38; C2 0.68 0.55 3.31; H3 0.52 -0.23 4.06; H4 1.70 0.94 3.29; C5 -0.39 1.43 2.94; H6 -1.38 1.30 3.40; H7 -0.16 2.46 2.66; C8 -3.06 -0.67 2.01; H9 -3.71 -1.33 2.62; H10 -3.26 0.37 2.33; C11 -1.60 -1.08 2.24; H12 -1.39 -1.06 3.33; H13 -1.47 -2.11 1.88; C14 1.44 -1.59 1.49; C15 1.10 -3.00 2.00; H16 0.10 -3.14 2.44; C17 2.24 -3.42 2.85; H18 2.27 -4.36 3.39; C19 3.23 -2.50 2.82; H20 4.18 -2.58 3.35; C21 2.88 -1.34 1.97; H22 3.06 -0.35 2.41; Ir(s) 1.30 -1.52 -0.68; Ir(s) -1.36 -0.67 -0.88; Si(s) -1.15 1.68 0.08; Si(s) -3.56 -0.84 0.17; Si(s) 1.08 -3.83 0.22; Si(s) 3.62 -1.26 0.17"}, "notes_on_the_results": {"doubts": ["It has a ring that lies on the slab, and holds its Ir by only one carbon, so it's well on the way to splitting."]}, "run_times": ["a search for a fragment's poses with the learned potential PET-MAD (118 atoms): 2,277 s on 16 vCPUs (Intel Xeon).", "relaxations with a learned potential, and not DFT (118 atoms): 37 s on one shared H100.", "rev-vdW-DF2 relaxation of a slab, 6 runs (96 to 118 atoms): 55 to 390 s each on 16 vCPUs (AMD EPYC, Intel Xeon).", "rev-vdW-DF2 single point on a slab, with a search for lower electronic states, 4 runs (96 to 118 atoms): 29 to 327 s each on 16 vCPUs (AMD EPYC).", "r²SCAN+rVV10 single point on a slab, with a search for lower electronic states, 2 runs (96 to 118 atoms): 116 to 254 s each on 16 vCPUs (AMD EPYC).", "optB88-vdW single point on a slab, with a search for lower electronic states, 2 runs (96 to 118 atoms): 31 to 215 s each on 16 vCPUs (AMD EPYC, Intel Xeon).", "RPBE single point on a slab, with a search for lower electronic states, 2 runs (96 to 118 atoms): 21 to 89 s each on 16 vCPUs (AMD EPYC, Intel Xeon).", "rev-vdW-DF2 force constants of an adsorbate by finite differences in the DFT code, 4 runs (118 atoms): 656 to 1,343 s each on 16 vCPUs (AMD EPYC, Intel Xeon)."]}